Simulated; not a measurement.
{"property": "core-level binding energies and their shifts (XPS)", "surface": "bare Ir(111)", "species": "CoCp(CO)2 (dicarbonyl(cyclopentadienyl)cobalt), after a reaction on the surface. It is split into C5H5Co (bonded to the surface's Ir) and 2 × CO (bonded to the surface's Ir). Within the adsorbate 2 Co–C bonds opened.", "structure_from": "r²SCAN+rVV10 in our DFT code relaxed it, after a search with a learned potential. That search was for the whole adsorbate and met this product on the way, so other products may lie lower, and the barrier to it wasn't calculated. In that functional it lies at -4.48 eV from the clean slab and the free adsorbate.", "series": ["Core levels of the products of the adsorption of compounds of Co on bare Ir(111), changing the ligands", "Core levels of the products of the adsorption of CoCp(CO)2 on the close-packed faces of bare metals, changing the metal"], "slab": "The slab was cut from the bulk crystal, with 4 atomic layers. The lowest 2 are held at the bulk's places. Here its cell has 64 Ir, Co, 7 C, 5 H and 2 O in all, on 1.02 nm², which makes 0.98 of the added species per nm².", "definition": "A binding energy is the energy that takes one electron out of that atom's core shell, with the other electrons relaxed and the nuclei held, as in the main line of an X-ray photoelectron spectrum (XPS). It counts from the Fermi level. For a shift from a gas, the clean face's work function is added. A shift is this line less the other, so that a positive one is a higher binding energy. Its initial-state part is the change in the depth of the shell's Kohn–Sham level without a hole, and its final-state part is the rest, which is negative where the hole is better screened. Satellites, multiplets and vibrations are left out.", "method": "Plane-wave PAW DFT in VASP 6.6.1, in r²SCAN, RPBE and PBEsol, all on that one structure, with a cutoff of 450 eV, real-space projectors, Gaussian smearing of 0.15 eV, a shifted 3×3 mesh, and the Coulomb kernel cut off across the vacuum. The PAW files are Ir, Co, C, H and O. Each energy is the difference of two self-consistent total energies, with and without the hole (ΔSCF). The hole is spherical and has no spin, and the rest of the core is frozen. The runs have no spin. The electron goes to the Fermi level. Our own classical correction, for a charge and its mirror image with the calculated dipole, takes out the repulsion of the hole's periodic images. Charges are Bader's, from critic2, and count the hole's own. They're only a rough guide to a shift, since a hole makes its atom's basin swell, and the border between two atoms of one element moves easily. So a species' gain of Bader electrons overstates what the hole draws from the slab, most of all where its atom is bonded to the surface. A bond here is a distance within about 0.4 Å of the sum of two covalent radii.", "scale": "The calculation gives only differences, so each functional is made to match one measured line of each element, which no shift depends on: Co 2p3/2 at 778.06 eV from the Fermi level in CoTe₂ (as given by Shelke et al., 2025); C 1s at 290.84 eV in CH4 gas (as given by Wang and Chong, 2025); O 1s at 539.9 eV in H2O gas (as given by Ozaki et al., 2016); Ir 4f7/2 at 60.8 eV from the Fermi level in iridium (as given by the X-Ray Data Booklet).", "known_errors": "Our lab check was on faces of metals, clean and with atoms or small molecules. r²SCAN missed 19 measured shifts of the substrate's own top atoms by 0.07 eV on average, or 20% of their mean size (RPBE by 0.06 eV and PBEsol by 0.06 eV), and by 0.1 at most, and had the right sign in 15 of the 15 of 0.2 eV or more. It missed 34 binding energies by 0.20 eV on average, or 0.05% (RPBE by 0.26 eV and PBEsol by 0.27 eV), and by 0.7 at most. In a change of those from one species or surface to another it missed by 0.29 eV, or 23% of the changes' mean size. That met our own marks. It had no case like this one, with such a species on this sort of substrate, so these values' errors may be larger. A transition metal's own line in a compound is less sure: r²SCAN missed 6 measured shifts of Ti, Cr, Fe and Co between gases by 0.45 eV on average, or 18% (HSE06 by 0.30 eV). The scale of Co is set in a metallic crystal, and carries over to other materials less well. On such scales r²SCAN's binding energies of gases were off from measurements by -0.1 to +0.1 eV for Sn, -1.2 to -0.3 eV for Ti, -1.1 to -0.3 eV for Cr, +0.3 to +0.4 eV for Fe and +0.2 to +0.9 eV for Co (at most 0.3%), and no other element was tested. A distance between such a line and another element's has that error too, and shifts between like compounds should be surer. On the molecules by which we chose the PAW files, r²SCAN's shifts differed on average from those of all-electron PySCF, whose whole core relaxes, by 0.04 eV for Co (5%; 2 molecules; 0.17 eV in the final-state part alone), 0.05 eV for C (1%; 10 molecules; 0.03 eV in the final-state part alone) and 0.03 eV for O (2%; 8 molecules; 0.05 eV in the final-state part alone). No all-electron calculation has tested the frozen core of Ir. In tests on Al, Cu or Ru, a line moved by 0.02 eV on average and 0.07 at most with the holes twice as far apart, at the same coverage (6 holes, in PBEsol); by 0.01 eV on average and 0.02 at most with a finer k-mesh (6 holes, in PBEsol); by 0.04 eV on average and 0.14 at most with a cutoff of 600 eV and exact projectors (6 holes, in r²SCAN). At the top of a tall species the holes' distance moved one by 0.11 eV. No thicker slab of a metal was tested. No shift of a surface species from a free molecule was checked against measurements, and such a one also has the error of the face's vacuum level. The lines are for this coverage, and include the field of the species in the other cells. In three PBEsol tests outside metals, a quarter of the coverage moved a line by 0.14 to 0.37 eV, or 14 to 27% of the species' change to the vacuum level. A line also depends on its structure: bonds 0.02 Å shorter moved one molecule's Hf 4f by 0.22 eV.", "substrate": {"about": "Its own lines are of a hole in a supercell of 64 atoms of the bulk crystal, at the slab's calculated lattice. The scales' crystals have lattices of their own, so even a pure metal's line can differ a little from the one that sets its scale.", "binding_energy_eV": {"Ir 4f7/2": {"r²SCAN": 60.81, "RPBE": 60.81, "PBEsol": 60.81}}, "clean_face's_work_function_eV": {"r²SCAN": 5.56, "RPBE": 5.35, "PBEsol": 5.64}, "work_function_with_the_species_in_r²SCAN_eV": 4.85}, "lines": [{"line": "Co 2p3/2", "atom": "Co1", "which_is": "Co in C5H5Co, bonded to 5 C, and to 3 Ir of the surface", "atoms_like_it_with_itself": 1, "bond_lengths_ang": {"C": [2.05, 2.05, 2.05, 2.05, 2.05], "surface Ir": [2.4, 2.44, 2.45]}, "height_over_the_clean_face's_outermost_heavy_atom_ang": 1.9, "binding_energy_eV": {"r²SCAN": 778.44, "RPBE": 778.44, "PBEsol": 778.46}, "shifts": [{"from": "free CoCp(CO)2's Co bonded to 7 C", "eV": {"r²SCAN": -2.47, "RPBE": -2.54, "PBEsol": -2.33}, "initial-state_part_in_r²SCAN_eV": 0.89, "final-state_part_in_r²SCAN_eV": -3.36}], "in_r²SCAN": {"bader_charge_without_and_with_the_hole_e": [0.51, 0.35], "species'_gain_of_bader_electrons_with_the_hole": 1.1, "correction_for_the_hole's_images_already_included_eV": 0.0}}, {"line": "C 1s", "atom": "C2", "which_is": "C in CO, bonded to O, and to Ir of the surface", "atoms_like_it_with_itself": 2, "bond_lengths_ang": {"O": [1.15], "surface Ir": [1.83]}, "height_over_the_clean_face's_outermost_heavy_atom_ang": 2.0, "binding_energy_eV": {"r²SCAN": 286.19, "RPBE": 286.0, "PBEsol": 286.2}, "shifts": [{"from": "free CoCp(CO)2's C bonded to O and Co", "eV": {"r²SCAN": -1.07, "RPBE": -1.2, "PBEsol": -1.03}, "initial-state_part_in_r²SCAN_eV": 1.58, "final-state_part_in_r²SCAN_eV": -2.65}], "in_r²SCAN": {"bader_charge_without_and_with_the_hole_e": [0.98, 0.28], "species'_gain_of_bader_electrons_with_the_hole": 1.13, "correction_for_the_hole's_images_already_included_eV": 0.0}}, {"line": "O 1s", "atom": "O3", "which_is": "O in CO, bonded to C", "atoms_like_it_with_itself": 2, "bond_lengths_ang": {"C": [1.15]}, "height_over_the_clean_face's_outermost_heavy_atom_ang": 3.2, "binding_energy_eV": {"r²SCAN": 532.22, "RPBE": 532.17, "PBEsol": 532.25}, "shifts": [{"from": "free CoCp(CO)2's O bonded to C", "eV": {"r²SCAN": -1.24, "RPBE": -1.35, "PBEsol": -1.2}, "initial-state_part_in_r²SCAN_eV": 1.09, "final-state_part_in_r²SCAN_eV": -2.33}], "in_r²SCAN": {"bader_charge_without_and_with_the_hole_e": [-1.13, -0.71], "species'_gain_of_bader_electrons_with_the_hole": 0.98, "correction_for_the_hole's_images_already_included_eV": -0.01}}, {"line": "C 1s", "atom": "C4", "which_is": "C in C5H5Co, bonded to H, 2 C and Co", "atoms_like_it_with_itself": 5, "bond_lengths_ang": {"H": [1.08], "C": [1.42, 1.43], "Co": [2.05]}, "height_over_the_clean_face's_outermost_heavy_atom_ang": 3.5, "binding_energy_eV": {"r²SCAN": 284.06, "RPBE": 284.06, "PBEsol": 284.12}, "shifts": [{"from": "free CoCp(CO)2's C bonded to H, 2 C and Co", "eV": {"r²SCAN": -1.28, "RPBE": -1.39, "PBEsol": -1.25}, "initial-state_part_in_r²SCAN_eV": 1.01, "final-state_part_in_r²SCAN_eV": -2.29}], "in_r²SCAN": {"bader_charge_without_and_with_the_hole_e": [-0.13, -1.23], "species'_gain_of_bader_electrons_with_the_hole": 0.83, "correction_for_the_hole's_images_already_included_eV": -0.02}}, {"line": "Ir 4f7/2", "atom": "Ir5", "which_is": "surface Ir bonded to 9 Ir, and to Co of the species", "atoms_like_it_with_itself": 3, "bond_lengths_ang": {"Ir": "2.64 to 2.82", "species Co": [2.44]}, "height_over_the_clean_face's_outermost_heavy_atom_ang": 0.0, "binding_energy_eV": {"r²SCAN": 60.45, "RPBE": 60.46, "PBEsol": 60.48}, "shifts": [{"from": "the substrate's own line", "eV": {"r²SCAN": -0.35, "RPBE": -0.34, "PBEsol": -0.33}, "initial-state_part_in_r²SCAN_eV": -0.36, "final-state_part_in_r²SCAN_eV": 0.01}], "in_r²SCAN": {"bader_charge_without_and_with_the_hole_e": [-0.12, -0.28], "range_of_the_like_atoms'_initial-state_shifts_from_this_one_eV": [-0.06, 0.04], "correction_for_the_hole's_images_already_included_eV": 0.0}}, {"line": "Ir 4f7/2", "atom": "Ir6", "which_is": "surface Ir bonded to 9 Ir, and to C of the species", "atoms_like_it_with_itself": 2, "bond_lengths_ang": {"Ir": "2.71 to 2.86", "species C": [1.83]}, "height_over_the_clean_face's_outermost_heavy_atom_ang": 0.2, "binding_energy_eV": {"r²SCAN": 61.13, "RPBE": 61.07, "PBEsol": 61.05}, "shifts": [{"from": "the substrate's own line", "eV": {"r²SCAN": 0.32, "RPBE": 0.27, "PBEsol": 0.24}, "initial-state_part_in_r²SCAN_eV": -0.03, "final-state_part_in_r²SCAN_eV": 0.35}], "in_r²SCAN": {"bader_charge_without_and_with_the_hole_e": [0.1, -0.06], "correction_for_the_hole's_images_already_included_eV": 0.0}}], "agreement_of_the_functionals": {"shifts_whose_sign_they_agree_on": 6, "shifts_whose_sign_they_disagree_on": 0, "their_mean_span": "0.13 eV, or 11% of the shifts' mean size"}, "clean_face's_top_atoms'_binding_energies_in_r²SCAN_eV": ["Ir bonded to 9 Ir, 0.0 Å deep: 60.34", "Ir bonded to 12 Ir, 2.2 Å deep: 60.96"], "structure": {"about": "In Å, with z along the outward normal. The atoms with lines are numbered, and the rest of the species and the slab's nearest atoms follow.", "cell_ang": [[10.844, 0.0, 0.0], [-5.422, 9.391, 0.0], [0.0, 0.0, 21.0]], "atoms": ["Co1 0.00 0.00 0.00", "C2 -4.23 3.99 0.19", "O3 -4.34 4.02 1.34", "C4 1.22 -0.09 1.64", "Ir5 1.45 -0.74 -1.82", "Ir6 -4.06 3.97 -1.62", "C 0.34 -1.21 1.62", "C 0.43 1.09 1.68", "C -0.94 0.71 1.68", "C -1.00 -0.72 1.63", "H 0.63 -2.25 1.54", "H 2.30 -0.13 1.58", "H 0.80 2.11 1.66", "H -1.79 1.38 1.66", "H -1.90 -1.32 1.57", "C -1.13 4.03 0.19", "O -1.04 4.07 1.34", "Ir -1.28 3.98 -1.63", "Ir -1.37 -0.75 -1.83", "Ir 0.07 1.64 -1.83", "Ir 2.76 -3.03 -1.86", "Ir 4.11 -0.72 -1.86", "Ir 1.41 -2.29 -4.03", "Ir 2.75 0.07 -4.04", "Ir -6.76 3.97 -1.87", "Ir 2.78 1.63 -1.87", "Ir -5.39 1.61 -1.86", "Ir 0.03 -3.06 -1.87", "Ir 0.05 0.07 -4.03", "Ir -2.68 1.61 -1.86", "Ir -5.36 4.76 -4.03", "Ir -4.01 2.43 -4.02", "Ir -2.67 4.75 -4.00", "Ir -9.42 3.97 -1.87", "Ir 5.48 -3.04 -1.87"]}, "run_times": ["the ground state of a slab in VASP, in PBEsol and then RPBE and then r²SCAN (79 atoms): 3,745 s on 16 vCPUs (Intel Xeon).", "a core hole of a slab in VASP, in PBEsol and then RPBE and then r²SCAN, 6 runs (79 atoms): 2,072 to 3,148 s each on 16 vCPUs (AMD EPYC, Intel Xeon)."]}